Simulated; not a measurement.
{"formula": "W2Ir5Pt", "space_group": "Amm2", "property": "relaxed structure and formation energy", "method": {"name": "r²SCAN", "program": "our DFT code", "known_error": "On alloys and other crystals with few anions or none in our tests, it missed measured formation enthalpies by 0.05 eV per atom and volumes by 1.5% on average. Its competing phases and elements may have used any of our builds. Put on one zero, their energies agreed within 0.13 meV per atom in nine of ten, but about one magnetic run in fifty ended in another state."}, "notes": ["A learned potential took the relaxation's first steps, and DFT finished it. No distortion of lower symmetry was looked for, except any that an order of spins or orbitals brings, so the crystal may be unstable against one.", "The values with spin–orbit coupling rest on a further run, with no atom moved. All the others leave it out. In our tests on six compounds, our DFT code and VASP differed by 0.01 eV per atom on average in the coupling's effect on the formation energy.", "The hull is built from a list of measured and predicted phases of these elements, in the same method. Most of those were relaxed by a learned potential and then loosely by DFT, which in a few left the potential's cell as it was.", "In our tests the cohesive energies of 22 transition metals missed by 0.4 eV per atom on average, and a compound carries its elements' errors in proportion.", "The states at the Fermi level are averaged over about 0.1 eV.", "A label such as W1 counts that element's sites, in the structure's order.", "The formation energy is relative to bcc W, fcc Ir and fcc Pt.", "Our list of phases has no other structure of this formula, so none was compared."], "values": {"formation_energy_eV_per_atom": -0.308, "energy_above_hull_meV_per_atom": 48, "cohesive_energy_eV_per_atom": 7.46, "band_gap_eV": 0.0, "states_at_fermi_level_per_eV_per_atom": 0.6, "unenhanced_sommerfeld_coefficient_mJ_per_K2_per_mol_of_atoms": 1.4, "density_g_per_cm3": 21.71, "volume_Å3_per_atom": 14.57, "magnetic_order": "none", "formation_energy_with_spin_orbit_eV_per_atom": -0.298, "band_gap_with_spin_orbit_eV": 0.0, "states_at_fermi_level_with_spin_orbit_per_eV_per_atom": 0.63, "dimensions_of_bonding": 3, "is_polar": true, "nearest_neighbours_Å": {"Ir–Ir": 2.71, "W–Ir": 2.71, "W–Pt": 2.73}, "neighbours": {"W1": "10 Ir at 2.72 to 2.79 Å and 2 Pt at 2.73 Å [anticuboctahedron]", "W2": "10 Ir at 2.71 to 2.76 Å and 2 Pt at 2.77 Å [anticuboctahedron]", "Ir1": "8 Ir (4 at 2.71, 2 at 2.75 and 2 at 2.76 Å) and 4 W (2 at 2.74 and 2 at 2.77 Å) [anticuboctahedron]", "Ir2": "4 W (2 at 2.71, 1 at 2.73 and 1 at 2.79 Å), 6 Ir at 2.73 to 2.80 Å and 2 Pt at 2.74 Å [anticuboctahedron]", "Ir3": "6 Ir (2 at 2.71, 3 at 2.73 and 1 at 2.80 Å), 4 W (2 at 2.72, 1 at 2.75 and 1 at 2.76 Å) and 2 Pt at 2.74 and 2.77 Å [anticuboctahedron]", "Pt": "4 W (2 at 2.73 and 2 at 2.77 Å) and 8 Ir (6 at 2.74 and 2 at 2.77 Å) [anticuboctahedron]"}, "shortest_distances_of_other_pairs_Å": {"W–W": 3.84}, "lowest_mixture_of_other_formulas": [{"formula": "WIr3", "space_group": "P6_3/mmc", "share_of_atoms": 0.833, "formation_energy_eV_per_atom": -0.367, "structure_is_from": "the Materials Project"}, {"formula": "WPt4", "space_group": "I4/m", "share_of_atoms": 0.104, "formation_energy_eV_per_atom": -0.276, "structure_is_by_analogy": true}, {"formula": "WPt2", "space_group": "Immm", "share_of_atoms": 0.062, "formation_energy_eV_per_atom": -0.348, "structure_is_from": "the Materials Project"}], "energy_above_that_mixture_meV_per_atom": 48}, "structure": {"cell": {"a": 4.415, "b": 5.535, "c": 9.541}, "sites": [["W", "2a", 0, 0, 0], ["W", "2b", 0.5, 0, 0.3287], ["Ir", "2a", 0, 0, 0.4991], ["Ir", "4d", 0, 0.2473, 0.2476], ["Ir", "4e", 0.5, 0.2469, 0.5793], ["Pt", "2b", 0.5, 0, 0.8322]], "relaxed_in": "r²SCAN", "before_relaxation": {"source": "a calculated one from the Open Quantum Materials Database", "space_group": "Amm2", "cell": {"a": 4.44, "b": 5.574, "c": 9.616}, "sites": [["W", "2a", 0, 0, 0], ["W", "2b", 0.5, 0, 0.3296], ["Ir", "2a", 0, 0, 0.4995], ["Ir", "4d", 0, 0.247, 0.2477], ["Ir", "4e", 0.5, 0.2472, 0.5798], ["Pt", "2b", 0.5, 0, 0.8323]]}}, "notes_on_the_results": {"notes": ["No lower state came from starting with parallel spins."]}, "run_times": {"relaxation_and_ground_state": ["The learned potential PET-MAD, first guess at the structure, which DFT may not use (8 atoms): 17 s on 4 vCPUs (AMD EPYC).", "Our DFT code, r²SCAN single point, 5 runs (8 atoms): from 11 s (256 k-points, light settings) to 26 s (756 k-points) on 4 vCPUs (AMD EPYC), summing to 87 s.", "Our DFT code, r²SCAN relaxation, 2 runs (8 atoms): 12 s (336 k-points, 6 steps) and 15 s (756 k-points, 4 steps) on 16 vCPUs (AMD EPYC).", "Our DFT code, r²SCAN single point with band energies (8 atoms, 360 k-points, bands at 317 k-points): 17 s on 16 vCPUs (AMD EPYC).", "Our DFT code, r²SCAN single point with density of states (8 atoms, 189 k-points, 1,512-point k-mesh for the density of states): 11 s on 16 vCPUs (AMD EPYC).", "Our DFT code, r²SCAN+SOC single point with density of states (8 atoms, 189 k-points, 1,512-point k-mesh for the density of states): 38 s on 16 vCPUs (AMD EPYC).", "Together these used 32 vCPU-minutes."]}}